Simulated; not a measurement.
{"formula": "RbBaAg2Te4", "space_group": "I4mm", "property": "optical response and colour of a metal", "method": {"name": "r²SCAN+rVV10", "program": "dft", "known_error": "In our tests on 21 metals, its reflectance near 633 nm missed the measured one by 4 percentage points in the median, but by 19 to 28 in copper, TiN and AuAl₂, and in an earlier test by 38 in VN."}, "notes": ["The spectrum is that of independent particles, without local fields or spin–orbit coupling. The free electrons' damping isn't calculated, but taken as 0.1 eV. The transitions between bands are smeared by 0.1 eV, and their lifetimes, which would smooth peaks and dips, are left out.", "A reflectance is a flat surface's at normal incidence, and the colour is that of its mirror reflection in daylight. They and ε are means over polarisations. The film is free-standing and has that mean ε, and the sunlight is AM1.5G. The sphere is far smaller than the wavelength, and a value for a range is a mean over photon energy. The dip is the lowest clear local minimum from 390 to 750 nm, and its place is only rough.", "r²SCAN+rVV10 puts the filled d bands of Ag too high, so any transitions from them begin too low, in a true metal by some tenths of an eV.", "The lowest plasmon is taken as the first energy at which ε₁ rises through zero with an ε₂ under 2, or under 5 if that zero is sharp. The strongest peak of energy loss can lie far higher."], "values": {"unscreened_plasma_energy_of_free_electrons_eV": 4.43, "least_unscreened_plasma_energy_over_polarisations_eV": 0.1, "polarisation_of_plasmon_and_onset": "across c", "lowest_plasmon_eV": 2.12, "interband_onset_eV": null, "width_of_clear_window_above_plasmon_eV": 0.19, "reflectance_percent": {"450 nm": 19, "550 nm": 12, "633 nm": 47, "650 nm": 53}, "permittivity_at_633_nm": {"ε1": 1.5, "ε2": 0.71}, "dip_in_reflectance": {"wavelength_nm": 550, "reflectance_percent": 12}, "interband_ε2": {"0.5 eV": 11, "0.75 eV": 3.2, "1 eV": 1.5, "1.25 eV": 0.82, "1.5 eV": 0.93, "2 eV": 0.48, "3 eV": 2.8, "5 eV": 8.0}, "colour_CIELAB": {"L*": 50, "a*": 34, "b*": 0, "C*": 34}, "sunlight_absorbed_by_an_opaque_piece_percent": 51, "daylight_through_a_10_nm_film_percent": 88, "width_of_hyperbolic_range_eV": 1.71, "absorption_of_a_small_sphere_in_water_um2_per_um3": {"400 to 700 nm": 19, "700 to 1350 nm": 12}, "mean_interband_ε2_from_800_to_2500_nm": 2.4}, "structure": {"cell": {"a": 4.543, "c": 24.607}, "sites": [["Rb", "2a", 0, 0, 0], ["Ag", "4b", 0, 0.5, 0.1351], ["Ba", "2a", 0, 0, 0.7635], ["Te", "2a", 0, 0, 0.2114], ["Te", "2a", 0, 0, 0.5671], ["Te", "4b", 0, 0.5, 0.3768]], "relaxed_in": "r²SCAN+rVV10", "starting_structure": "a calculated one, made by putting other elements into a structure from the Materials Project or the Crystallography Open Database and relaxing it with the learned potential PET-OMat"}, "ground_state": {"method": "r²SCAN+rVV10", "program": "dft", "energy_above_hull_meV_per_atom": 0, "magnetic_order": "none"}, "notes_on_the_results": {"notes": ["The free electrons' plasma energy is 4.43 eV (5.4 across c and 0.1 along c). The plasmon is given for light polarised across c, where the crystal conducts best. With the transitions between bands, the lowest plasmon lies at 2.12 eV, where that polarisation's ε₁ rises through zero and ε₂, with the free electrons' part, is 1.0. By axis, the lowest plasmons are: 2.12 eV across c and none under 8 eV along c.", "Up to 8 eV, the mean ε₂ of the transitions between bands has a local peak of 8.2 at 5.0 eV. For light polarised across c, the ε₂ of the transitions between bands is already over 1 at 0.3 eV, the lowest energy that is looked at, so no onset is given. But it falls under 1 higher up. Counting only energies below 5 eV, it stays there longest from 1.28 eV, and that stretch ends at 2.31 eV. It stays under 1 from the plasmon up to 2.31 eV, which is a clear window of 0.19 eV.", "At 633 nm, by axis, ε is −1.5 + 0.92i across c and 7.6 + 0.28i along c. Depending on the polarisation, it reflects 59% across c and 22% along c, a contrast of 37 points.", "Between 0.5 and 5 eV, a small sphere of it in water absorbs with its most prominent peak at 1.80 eV, where its cross-section for each volume is 136 μm² per μm³ and ε is −3.5 + 0.95i for the polarisation that absorbs most. The sphere's plasmon needs ε₁ near −3.5 and a small ε₂.", "From 0.3 eV, the lowest energy that is looked at, to 2.01 eV the crystal is hyperbolic: ε₁ is negative for one polarisation and positive for another, and in both larger in size than ε₂. The loss matters least at 1.20 eV, where ε is −17 + 2.8i across c and 7.4 + 0.37i along c. Its upper end is set by the negative ε₁, and just beyond it ε is −0.90 + 0.96i across c.", "The remaining notes are on the crystal's structure and ground state.", "Spin–orbit coupling takes the ground state's density of states at the Fermi level from 0.25 to 0.18 per eV per atom."]}, "run_times": {"this_property": ["r²SCAN+rVV10 single point with independent-particle optics (8 atoms, 256 k-points, 128-point k-mesh for the optics, 136 bands, k·p interpolation between the k-points): 65 s on 4 vCPUs (AMD EPYC)."]}}